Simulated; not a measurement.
{"fragment": "Si(CH3)2(N(C(CH3)(NCH3))(CH3))", "formula": "SiC6H15N2", "face": "Ru(0001)", "about": "Part of a network of reactions for the thermal atomic layer deposition of Ru on itself. The slab was cut from the crystal at rev-vdW-DF2's lattice (a = 2.711, c = 4.276 Å), and is 6.4 Å thick, with its lowest 50% of atoms held. In rev-vdW-DF2's tests of this slab with Cl, CO and an adatom, a finer k-mesh than the energies' moved an energy of adsorption by up to 0.01 eV (0.5%), a wider cell (where the site was the same) by 0.01 eV (0.6%), and more held layers by 0.07 eV (3.3%), where the percentages are of those energies' mean size.", "method": "Plane-wave PAW DFT. rev-vdW-DF2 made the structures and vibrations, from starts that learned potentials proposed, and r²SCAN+rVV10, optB88-vdW and RPBE are single points on those structures. optB88-vdW is close kin to rev-vdW-DF2, so their agreement shows little, and RPBE has no dispersion, so it binds large fragments too weakly. A star marks what is adsorbed. Each fragment is alone in its cell on a clean face, where a film that grows is crowded and rough. Energies are electronic, with no zero-point energy unless they say so. The slab is Ru64, with its lowest 32 atoms held, in a cell of 1.02 nm² by 25 Å, with a dipole correction. Its k-mesh is 2×2 shifted for structures and 3×3 shifted for energies, which are extrapolated from a Gaussian smearing of 0.2 eV. Each energy had a search for lower electronic states. rev-vdW-DF2's also tested for a magnet, and the other methods have spin only where it found one. Free molecules and solids were relaxed in rev-vdW-DF2 too, in cells and meshes of their own, and each method has one cutoff for them and the slab. Atoms count as bonded within 1.22 times the sum of their covalent radii plus 0.1 Å, and hollows of different stacking aren't told apart. Wavenumbers are with the slab held still, so by the reduced mass the stretch of a bond to one of its atoms is too low, by up to about half where that atom is much the lighter.", "search": "The learned potential PET-MAD relaxed 112 starts, which were made by docking it at random sites. It then tried 96 changes to the lowest. Another learned potential relaxed 144 more starts. DFT relaxed 5 of the proposed structures.", "known_errors": ["Against 9 binding energies of H, O and small molecules on Ru, Rh and Ir, derived from measurements, the mean absolute error was 0.33 eV (29% of the mean size) in rev-vdW-DF2, 0.49 (43%) in r²SCAN+rVV10, 0.33 (29%) in optB88-vdW and 0.29 (25%) in RPBE. In rev-vdW-DF2, all of them were too strong. RPBE's error is mostly that of NH₃ and two alkanes, which it binds too weakly or not at all. In rev-vdW-DF2, 7 differences between them of over 0.2 eV (0.61 on average) were 25% off, and 100% had the right sign. So rev-vdW-DF2 missed our pass mark (0.2 eV and 25%, with differences under 50% off and 85% right in sign). Trends between faces are barely tested. No measured case had a halogen, a precursor or a large ligand, or was on Mo or a compound.", "A random 75 early fragments were searched again, about three times as hard and from another seed. In rev-vdW-DF2 that found a state over 0.1 eV lower (3% of a mean formation energy) in 6 of them, by at most 0.8 eV. The larger ones among them had had about 50 to 65 starts on PET-MAD, where later ones have 112."], "first_starts_that_became_something_else_on_PET-MAD": {"SiH(CH3)2(N(C(CH3)(NCH2))(CH3))*": 1, "Si(CH3)2(N(C(CH3)(NCH2))(CH3))* + H*": 1}, "formation_energy_eV": {"reaction": "6 CH4(g) + 2 NH3(g) + SiH4(g) → Si(CH3)2(N(C(CH3)(NCH3))(CH3))* + 9.5 H2(g)", "rev-vdW-DF2": 1.66, "r²SCAN+rVV10": 1.88, "optB88-vdW": 1.66, "RPBE": 5.42, "range": "3.76 eV, 142% of their mean size (0.22 eV without RPBE)", "signs": "agree"}, "in_rev-vdW-DF2": {"bonded": "N to 2 Ru; C to 1 Ru; N to 1 Ru; Si to 2 Ru", "bonds_to_the_slab_Å": {"N5–Ru(s)": [2.13, 2.17], "C6–Ru(s)": [2.25], "N11–Ru(s)": [2.18], "Si16–Ru(s)": [2.4, 2.87]}, "own_bonds_Å": {"C1–N5": 1.47, "N5–C6": 1.4, "C6–C7": 1.51, "C6–N11": 1.45, "N11–C12": 1.48, "N11–Si16": 1.91, "Si16–C17": 1.9, "Si16–C21": 1.9}, "bader_charge_e": -0.16, "bader_charges_e": {"C1": 0.29, "N5": -1.02, "C6": 0.6, "C7": 0.03, "N11": -1.27, "C12": 0.29, "Si16": 2.1, "C17": -0.68, "C21": -0.69}, "work_function_eV": {"clean": 5.3, "with_it": 3.89}, "d_band_centre_of_the_bonded_atoms_when_clean_eV": -1.46, "largest_move_of_a_slab_atom_Å": 0.19, "wavenumbers_cm-1": "56 90 105 126 139 156 167 178 199 221 226 250 256 262 273 278 327 330 361 376 449 458 482 543 588 632 642 718 730 737 770 824 901 996 1002 1065 1067 1073 1089 1123 1192 1215 1231 1274 1349 1376 1381 1387 1389 1391 1397 1409 1418 1422 1436 1442 1459 2776 2885 2893 2896 2914 2932 2949 2968 2985 2989 3012 3021 3029 3033 3060", "poses_and_their_eV_above_it_on_the_structures_mesh": [["N to 2 Ru; C to 1 Ru; N to 1 Ru; Si to 2 Ru", 0.0], ["N to 2 Ru; C to 1 Ru; N to 1 Ru; Si to 2 Ru", 0.02], ["N to 1 Ru (×2); Si to 3 Ru", 0.15], ["N to 2 Ru; C to 1 Ru; N to 1 Ru; Si to 2 Ru", 0.16], ["N to 1 Ru (×2); Si to 3 Ru", 0.21]], "structure_Å": "C1 0.00 0.00 2.64; H2 -0.18 1.04 2.94; H3 0.98 -0.06 2.11; H4 0.11 -0.63 3.55; N5 -1.06 -0.56 1.78; C6 -2.38 -0.40 2.20; C7 -2.68 0.61 3.29; H8 -2.43 0.19 4.29; H9 -3.74 0.89 3.29; H10 -2.12 1.53 3.13; N11 -3.19 -1.60 2.18; C12 -4.49 -1.46 2.87; H13 -5.02 -0.56 2.52; H14 -5.12 -2.32 2.63; H15 -4.36 -1.41 3.97; Si16 -2.39 -3.33 2.25; C17 -0.96 -3.23 3.50; H18 -0.76 -4.26 3.83; H19 -0.04 -2.83 3.07; H20 -1.25 -2.64 4.39; C21 -3.68 -4.34 3.22; H22 -3.86 -3.94 4.23; H23 -4.65 -4.47 2.71; H24 -3.25 -5.35 3.32; Ru(s) -0.61 -1.77 0.05; Ru(s) -1.98 0.50 0.18; Ru(s) -3.37 -1.81 0.02; Ru(s) -1.96 -4.14 0.03"}, "run_times": ["a search for a fragment's poses with the learned potential PET-MAD (88 atoms): 931 s on 16 vCPUs (Intel Xeon).", "relaxations with a learned potential, and not DFT (88 atoms): 42 s on one shared H100.", "rev-vdW-DF2 relaxation of a slab, 6 runs (64 to 88 atoms): 29 to 282 s each on 16 vCPUs (AMD EPYC, Intel Xeon).", "rev-vdW-DF2 single point on a slab, with a search for lower electronic states, 3 runs (64 to 88 atoms): 18 to 319 s each on 16 vCPUs (AMD EPYC).", "r²SCAN+rVV10 single point on a slab, with a search for lower electronic states, 2 runs (64 to 88 atoms): 115 to 545 s each on 16 vCPUs (AMD EPYC, Intel Xeon).", "optB88-vdW single point on a slab, with a search for lower electronic states, 2 runs (64 to 88 atoms): 35 to 68 s each on 16 vCPUs (AMD EPYC).", "RPBE single point on a slab, with a search for lower electronic states, 2 runs (64 to 88 atoms): 31 to 86 s each on 16 vCPUs (AMD EPYC, Intel Xeon).", "rev-vdW-DF2 force constants of an adsorbate by finite differences in the DFT code, 4 runs (88 atoms): 513 to 1,698 s each on 16 vCPUs (AMD EPYC, Intel Xeon)."]}